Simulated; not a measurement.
{"formula": "Na4NiPd3O8", "space_group": "C2/m", "property": "effective masses", "method": {"name": "r²SCAN+U without spin–orbit coupling or phonons, as the bare bands' conductivity masses, averaged over each edge's carriers at 300 K", "program": "The DFT code and BoltzTraP2 26.3.1", "known_error": "We have no test on magnets, whose masses depend strongly on the functional and the U."}, "notes": ["A carrier's mass is the harmonic mean over directions.", "The distance to the next band is the least at one k-point, among the states within 0.1 eV of the edge.", "The moments are held in their order, which a real crystal may have lost at 300 K. Another order, even of nearly the same energy, can halve or double a heavy mass.", "Values are capped at 50 mₑ. A heavier mass is only rough, and the interpolation's noise can make it far too light.", "The calculated cell is nearly 4 copies of a smaller one. That folds the bands, so the next band can be the same one, brought from another wavevector.", "These masses can depend strongly on the U, and with the same U two codes differed by a quarter in one of our tests. Real carriers in such a crystal may hop as small polarons, which are left out.", "The remaining notes are on the crystal's structure and ground state.", "In our tests on oxides of divalent Mn or Ni, the gap in r²SCAN with a U was mostly too narrow, by up to 1.8 eV.", "r²SCAN+U can choose the wrong magnetic order, or give one to a crystal that really has none."], "caution": "Some of these results are doubtful; see the notes after them.", "values": {"electron_mass_mₑ": 0.69, "electron_masses_by_direction_mₑ": {"at 25° from [101]": 0.41, "at 13° from [10−1]": 0.94, "along b": 1.1}, "electron_density_of_states_mass_mₑ": 0.72, "effective_density_of_conduction_states_at_300_K_per_cm3": 1.5e+19, "distance_to_the_next_conduction_band_of_its_spin_eV": 0.15, "hole_mass_mₑ": 3.0, "hole_masses_by_direction_mₑ": {"at 26° from the normal to the ab plane": 1.3, "along b": 4.1, "at 6° from [10−1]": "over 50"}, "hole_density_of_states_mass_mₑ": 5.2, "effective_density_of_valence_states_at_300_K_per_cm3": 3e+20, "distance_to_the_next_valence_band_of_its_spin_eV": 0.03}, "structure": {"cell": {"a": 11.444, "b": 6.04, "c": 6.17, "beta": 122.58}, "sites": [["Na", "2a", 0, 0, 0], ["Na", "2b", 0, 0.5, 0], ["Na", "4f", 0.25, 0.25, 0.5], ["Ni", "2c", 0, 0, 0.5], ["Pd", "2d", 0, 0.5, 0.5], ["Pd", "4e", 0.25, 0.25, 0], ["O", "4i", 0.2239, 0, 0.1871], ["O", "4i", 0.2411, 0, 0.7701], ["O", "8j", 0.0381, 0.255, 0.7524]], "relaxed_in": "r²SCAN+U (U = 2.4 eV on Ni)", "starting_structure": "a calculated one from the Alexandria database"}, "ground_state": {"method": "r²SCAN+U", "program": "dft", "energy_above_hull_meV_per_atom": 51, "magnetic_order": "antiferromagnetic"}, "notes_on_the_results": {"notes": ["Holes: 1.34 mₑ at 26° from the normal to the ab plane, 4.12 along b and 65 at 6° from [10−1], with a harmonic mean of 2.99. Their density-of-states mass, with all bands and valleys, is 5.18 mₑ. At the edge's own wavevector, the next band of its spin lies 0.25 eV lower. Among the states within 0.1 eV of the edge, that vertical distance falls to about 0.03 eV.", "The gap of these bands, 0.22 eV, is well under HSE06's, 1.29, but HSE06 can overstate the gaps of such compounds, so either may be the nearer.", "The real crystal may be a metal, without these band edges."]}, "run_times": {"this_property": ["r²SCAN+U single point with band energies, 5 runs (32 atoms, 108 k-points, spin-polarised): from 1.9 min (bands at 76 k-points) to 4.2 min (bands at 320 k-points) on 16 vCPUs (Intel Xeon), summing to 17 min.", "BoltzTraP2, band interpolation and Boltzmann transport (32 atoms, 10 bands, 594 irreducible k-points): 7 s on 4 vCPUs (AMD EPYC).", "Together these used 4.5 vCPU-hours."]}}